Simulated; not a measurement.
{"formula": "V5B2P", "space_group": "I4/mcm", "property": "orbital make-up of the electronic states", "method": {"name": "r²SCAN, with Löwdin's projections of the states", "program": "our DFT code", "known_error": "In our tests on 61 crystals, our DFT code and VASP agreed within 0.05 eV on a centre and 1 point on a share nine times in ten, but another choice of orbitals often changes a share by 10 to 60% of itself, and typically moves a centre by 0.1 eV, or by 0.3 for an early metal's d and 0.7 for a metal's p."}, "notes": ["Our DFT code projects the states on free atoms' orbitals, made orthogonal by Löwdin's method, and our own script averages over energy, so counts and shares are approximate.", "A shell's centre is the mean energy of the middle 80% of its filled states, over all its element's atoms, and its marks are the means around their 10% and 90% points. Its count includes its share of the bonds, so a formally empty shell has one too.", "Energies are from the Fermi level, and states are counted down to −17 eV. A shell may have gaps between its marks, so its centre is a mean and needn't be a level. Weight in a distant band can pull a mark far out, and the centre too.", "Densities of states are of both spins, and are converged to about 5%, except beside narrow peaks and in dips. Those at the Fermi level are averaged over about 0.1 eV, so beside a steep edge they take in its tail.", "The rest of the states lies in shells that aren't named, such as most elements' outer s, or in no orbital, as between the atoms. Most metals' empty p shells aren't projected on, so their neighbours' counts and shares take in part of that weight."], "structure": {"cell": {"a": 5.706, "c": 10.553}, "sites": [["V", "4c", 0, 0, 0], ["V", "16l", 0.1694, 0.6694, 0.14], ["B", "8h", 0.3849, 0.8849, 0], ["P", "4a", 0, 0, 0.25]], "relaxed_in": "r²SCAN", "starting_structure": "a calculated one from the Alexandria database"}, "values": {"filled_shells": {"V 3d": {"electrons_per_atom": 4.0, "centre_eV": -2.25, "lower_mark_eV": -5.6, "upper_mark_eV": -0.8}, "B 2p": {"electrons_per_atom": 2.7, "centre_eV": -3.84, "lower_mark_eV": -7.3, "upper_mark_eV": -2.0}, "P 3p": {"electrons_per_atom": 3.7, "centre_eV": -5.17, "lower_mark_eV": -6.6, "upper_mark_eV": -3.3}}, "states_at_the_fermi_level_per_eV_per_atom": 0.26, "mean_states_per_eV_per_atom_in_ranges_from_the_fermi_level": {"−1.5 to 0 eV": 0.65, "−0.3 to 0 eV": 0.19, "0 to 0.3 eV": 0.43, "0 to 1.5 eV": 0.72}, "shares_at_the_fermi_level_percent": {"V 3d": 93, "B 2p": 3, "P 3p": 1, "the rest": 3}, "states_at_the_fermi_level_per_eV_per_atom_of_its_element": {"V 3d": 0.39, "B 2p": 0.03, "P 3p": 0.014}}, "ground_state": {"method": "r²SCAN", "program": "our DFT code", "energy_above_hull_meV_per_atom": 0, "magnetic_order": "none"}, "notes_on_the_results": {"notes": ["Within 1.5 eV of the Fermi level the density of states, per eV and atom and averaged over about 0.1 eV, is highest (1.49) at the lower end of that range. Within 1.5 eV of the Fermi level it is lowest (0.18) at −0.15 eV."]}, "run_times": {"this_property": ["Our DFT code, r²SCAN single point with density of states (16 atoms, 7×7×7 k-mesh, 13×13×13 k-mesh for the density of states): 21 s on 16 vCPUs (AMD EPYC)."]}}